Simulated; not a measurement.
{"formula": "La7VO7Se5", "space_group": "Cmcm", "property": "band gap and magnetic moments under pressure", "method": {"name": "r²SCAN, from cells of slightly less and more volume with the shape and atoms relaxed, at 0 K", "program": "dft", "known_error": "In our tests of r²SCAN on nine mostly stiff crystals without moments, the gap's dE/d ln V was on average 1.0 eV from the measured one and its dE/dP 7 meV per GPa, though a soft crystal's error per GPa can be many times that, and those tests say nothing of a magnet's slopes."}, "notes": ["The remaining notes are on the crystal's structure and ground state.", "r²SCAN can choose the wrong magnetic order, or give one to a crystal that really has none."], "caution": "Some of these results are doubtful; see the notes after them.", "structure": {"cell": {"a": 3.998, "b": 12.922, "c": 32.334}, "sites": [["La", "4c", 0, 0.0589, 0.25], ["La", "8f", 0, 0.0369, 0.114], ["La", "8f", 0, 0.3234, 0.0629], ["La", "8f", 0, 0.3677, 0.187], ["V", "4a", 0, 0, 0], ["O", "4c", 0, 0.4672, 0.25], ["O", "8f", 0, 0.0231, 0.6831], ["O", "8f", 0, 0.0802, 0.5514], ["O", "8f", 0, 0.4423, 0.1174], ["Se", "4c", 0, 0.7485, 0.25], ["Se", "8f", 0, 0.2741, 0.6318], ["Se", "8f", 0, 0.38, 0.5297]], "relaxed_in": "r²SCAN", "starting_structure": "a calculated one from the Open Quantum Materials Database"}, "values": {"gap_slope_with_pressure_meV_per_GPa": -9.1, "gap_slope_with_log_volume_eV": 0.69, "least_direct_gap_slope_with_log_volume_eV": 0.85, "log_moment_slope_with_log_volume": 0.2, "hydrostatic_bulk_modulus_GPa": 75.8}, "ground_state": {"method": "r²SCAN", "program": "dft", "energy_above_hull_meV_per_atom": 0, "band_gap_eV": 0.81, "magnetic_order": "ferromagnetic", "kind_of_order_is_decided_in_this_method": false}, "notes_on_the_results": {"notes": ["With 2% less and more volume (steps of 0.02 in ln V), and the shape and atoms relaxed, in the same magnetic order, the pressure changes by +1.60 and −1.43 GPa, which is a bulk modulus of 75.8 GPa. Each 1% of volume changes a by 0.26%, b by 0.46% and c by 0.28%.", "The r²SCAN gap changes by −13 meV when squeezed and by +14 meV when stretched, so dE/d ln V is 0.69 eV and dE/dP is −9.1 meV per GPa.", "The least direct gap changes by −17 meV when squeezed and by +17 meV when stretched, so its dE/d ln V is 0.85 eV and its dE/dP is −11.3 meV per GPa.", "The integral of the spin density's size, which is 0.11 μB per atom, changes by −0.40% when squeezed and by +0.41% when stretched, so d ln m/d ln V is 0.20. The net moment doesn't change.", "A slope of under 1 eV in the volume is within the method's error, so even its sign is unsure.", "The remaining notes are on the crystal's structure and ground state.", "The magnetic order is undecided, since the lowest states are too close to rank with confidence.", "A distortion to a lower symmetry shifts atoms by up to 0.04 Å, which is averaged out in the structure that is given.", "Without a U, the gap in r²SCAN of a compound with moments on an open d shell can be several times too narrow."]}, "run_times": {"this_property": ["r²SCAN relaxation in a fixed cell, 7 runs (80 atoms, 30 k-points, spin-polarised): from 12 min (3 steps) to 25 min (7 steps) on 16 vCPUs (Intel Xeon), summing to 2.1 h.", "r²SCAN single point, 3 runs (40 atoms, spin-polarised): from 2.1 min to 2.7 min (both of those: 60 k-points) on 16 vCPUs (Intel Xeon), summing to 7.0 min.", "r²SCAN single point with band energies, 3 runs (40 atoms, spin-polarised): from 3.3 min (60 k-points, bands at 52 k-points) to 4.9 min (54 k-points, bands at 51 k-points) on 16 vCPUs (Intel Xeon), summing to 12 min.", "Together these used 39 vCPU-hours."]}}